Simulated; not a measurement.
{"formula": "NaAgInBr6", "space_group": "P312", "property": "magnetic ground state among collinear orders", "method": {"name": "r²SCAN+rVV10", "program": "dft", "known_error": "On oxides and halides that come out as metals without a U in our tests, it told rightly whether a magnet has a net moment or is an antiferromagnet in 25 of 44, and gave moments to 32 of 38 that have no magnetic order. Its competing phases and elements may have used any of our builds. Put on one zero, their energies agreed within 0.13 meV per atom in nine of ten, but about one magnetic run in fifty ended in another state."}, "notes": ["The moments are spins alone, and a site's is that within a sphere whose radius is about 0.4 of its atom's shortest bond.", "Without a U, r²SCAN+rVV10 can turn an insulating oxide or halide with moments into a metal.", "r²SCAN+rVV10 can give a metal moments that are too large, or that the real one lacks, and can choose the wrong order."], "caution": "Some of these results are doubtful; see the notes after them.", "structure": {"cell": {"a": 6.873, "c": 6.367}, "sites": [["Na", "1a", 0, 0, 0], ["Ag", "1d", "1/3", "2/3", 0.5], ["In", "1f", "2/3", "1/3", 0.5], ["Br", "6l", 0.3583, 0.0054, 0.2562]], "relaxed_in": "r²SCAN+rVV10", "starting_structure": "a calculated one from the Alexandria database"}, "values": {"magnetic_order": "ferromagnetic", "kind_of_order_is_decided_in_this_method": true, "net_moment_μB_per_formula_unit": 1.0, "magnetisation_T": 0.045, "site_moments_μB": {"Ag": 0.3, "Br": 0.09}, "spin_polarisation_at_fermi_level_percent": -98, "whole_band_gap_of_the_insulating_spin_eV": 2.44, "list_of_orders": [{"order": "parallel spins", "energy_meV_per_magnetic_atom": 0}, {"order": "spins opposed in none of the Ag–Ag pairs at 6.37 Å and 1/3 at 6.87 Å", "energy_meV_per_magnetic_atom": 8.3}, {"order": "spins opposed in all of the Ag–Ag pairs at 6.37 Å and 2/3 at 6.87 Å", "energy_meV_per_magnetic_atom": 13.5}, {"order": "spins opposed in all of the Ag–Ag pairs at 6.37 Å and none at 6.87 Å", "energy_meV_per_magnetic_atom": 21}]}, "ground_state": {"method": "r²SCAN+rVV10", "program": "dft", "energy_above_hull_meV_per_atom": 48}, "notes_on_the_results": {"notes": ["By their coarse meshes of k-points, the list's energies can be several meV off.", "The polarisation is averaged over about 0.1 eV, and is negative since it favours the minority spin.", "This is the lowest state found from eight collinear starts. The list's distances and energies, per Ag, are from rougher runs with fewer k-points, on the structure relaxed from parallel spins. With the full k-points, and relaxed only where that promised a gain, the best other state of short period (spins opposed in all of the pairs at 6.37 Å and 2/3 at 6.87 Å) lies 11.2 meV per Ag higher. An order that turns over less often, as with two layers up and two down, or unevenly, as with one spin in four, lies closer to parallel spins, at +8.5 meV per Ag with the full k-points, but isn't counted as the best other state. The list leaves out further states, from +21 up.", "The Ag ions lie on a symmetry axis and, by a rough count from the net moment, may have their d level partly filled. Uniform strains that split it led to no clearly lower state, but no run started from a Jahn–Teller distortion that alternates from ion to ion. So r²SCAN+rVV10 could have missed a gap that needs such a distortion, or an order of the orbitals or charges.", "It is a half-metal, with its gap in the majority spin."]}}